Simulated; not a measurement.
{"material": "amorphous La₂Si₂O₇", "defect": "Cl in place of O", "method": "These results are calculated by density functional theory, in the hybrid HSE06 unless a key names another functional. The film is modelled by 6 periodic cells, with no surface, which were chosen from 8 for a low energy, a wide gap and few dangling bonds. First the learned potential PET-MAD-S 1.6 quenched them from the melt at about 70 K/ps, with springs to keep hot anions from pairing. r²SCAN then aged each by keeping whichever of over 100 local disturbances lowered it, and r²SCAN+rVV10 relaxed it to zero stress. Plain r²SCAN then relaxed its atoms once more. Each site is a random O atom of a cell. The film only relaxes about the defect, and isn't melted or annealed with it, so an impurity that was there during growth may be bonded otherwise. Our plane-wave PAW DFT code relaxed each charge at fixed volume and spin, first in r²SCAN (500 eV) from distorted starts and from the neighbouring charges' structures, and then in HSE06 (450 eV) from the best of those, at Γ. Spin–orbit coupling and zero-point motion are left out. Charged cells have Kumagai and Oba's correction, and vertical levels that of Gake et al., both in our own code, with the film's dielectric constants from perturbation theory in r²SCAN, at Γ in one to three of its cells.", "known_error": "In our tests, mostly on vacancies, H and main-group guests in oxides and nitrides, a site's thermodynamic level in HSE06 moved by 0.05 eV in VASP at the same structures (root mean square), by 0.2 in a cell four times as large, and by 0.2 with 60% more starts, which moved a mean of six sites by 0.1. Most hardly moved, and a few by 1 eV or more. Those starts moved HSE06's vertical levels by 0.4 eV, and formation energies in both HSE06 and r²SCAN by 0.2, apart from two sites in Si₃N₄. Where we compared them, HSE06's gaps of such cells lay from about 1.5 eV under measured ones (SiO₂ and AlN) to about 1 over (Nb₂O₅), so whether a level near an edge is in a real film's gap isn't settled.", "check_against_measurements": "In HSE06, eleven vertical levels in amorphous oxides were 0.9 eV from measured absorption, photoemission and detrapping energies (root mean square), which misses our bar of 0.6, though an absorption also has the attraction that these leave out. The error in a change was 1.2 eV, against 2.1 for predicting none. HSE06's thermodynamic levels in two silicate glasses failed against redox potentials in melts: under 80% of pairs were in order, and changes were worse than predicting none. A melt compensates each charge and these cells don't, and the errors follow the defect's charge, by about 1 eV for each unit.", "definitions": "A level is the Fermi level at which two relaxed charges are equal in energy, whatever barrier lies between them. A vertical level keeps the atoms of its first charge, and has no attraction between electron and hole. Each method's edges are its own highest filled and lowest empty levels of the same cell with nothing added. They can be tail states, and they and the film's own traps can lie on the miscoordinated atoms that a fast quench leaves. U is the level at which a charge gains an electron less that at which it loses one. It is given only at sites where every carrier is on or beside the defect, so its mean needn't be the difference of the mean levels. A carrier counts as spread if under about half of it lies in a sphere of 15 atoms' volume. So small a cell can't hold a shallow, hydrogen-like state. A state with no unpaired electron is spin-restricted. Each method has its own state of each charge, which is the lowest that it found, except that one with a spread carrier has to be 0.7 eV lower to count, and one with a carrier trapped elsewhere 0.5 eV. Charges that weren't tried can be lower, as the film itself can trap further carriers. A bond is any contact within 0.45 Å of the covalent radii's sum that no third atom bridges at over 80°. Formation energies have the Fermi level at the method's own valence edge, and exchange atoms with Cl₂ molecules and O₂ molecules. They leave out what the glass itself gained, where undoing the defect shows a gain. An atom's spin or share is that in its Voronoi cell.", "charges_tried": ["+1", "0", "−1"], "site": "3 of 6", "place_angstrom": [9.96, 8.83, 0.77], "bonds_of_the_O_that_was_there_in_r2scan": "Si at 1.63, La at 2.47, La at 2.51 Å", "the_host_cells_atoms_by_number_of_bonds_in_r2scan": {"La": {"6": 5, "7": 5, "8": 8, "9": 2}, "O": {"2": 6, "3": 41, "4": 23}, "Si": {"4": 20}}, "structure_before_relaxing_made_from_the_r2scan_host": {"lattice_angstrom": [[11.81, 0.289, 0.08], [0.31, 12.136, 0.123], [0.08, 0.119, 11.095]], "positions_angstrom": {"La1": [2.9, 0.61, 9.01], "La2": [9.07, 11.28, 7.89], "La3": [2.31, 6.81, 6.13], "La4": [4.66, 9.2, 4.37], "La5": [11.25, 7.56, 8.66], "La6": [0.6, 5.82, 1.47], "La7": [6.81, 10.69, 10.8], "La8": [9.57, 10.45, 2.65], "La9": [7.9, 5.48, 3.85], "La10": [0.97, 10.53, 6.26], "La11": [8.56, 6.99, 11.6], "La12": [9.14, 1.71, 4.58], "La13": [5.06, 5.18, 8.79], "La14": [9.19, 1.2, 11.03], "La15": [0.87, 11.96, 1.95], "La16": [0.75, 3.51, 7.18], "La17": [2.43, 9.13, 9.3], "La18": [5.68, 0.38, 2.59], "La19": [8.43, 3.97, 7.58], "La20": [3.41, 3.12, 1.04], "O21": [3.61, 7.03, 4.22], "O22": [7.1, 0.71, 9.63], "O23": [8.94, 7.86, 9.38], "O24": [3.94, 8.6, 0.26], "O25": [1.64, 11.87, 4.22], "O26": [6.65, 7.6, 4.76], "O27": [5.0, 1.09, 6.69], "O28": [6.82, 0.6, 4.6], "O29": [8.92, 9.14, 4.76], "O30": [3.34, 6.92, 8.65], "O31": [2.51, 10.79, 0.04], "O32": [4.67, 9.29, 6.69], "O33": [6.91, 8.97, 8.21], "O34": [2.03, 9.01, 4.79], "O35": [6.86, 9.89, 3.4], "O36": [3.17, 5.23, 2.19], "O37": [11.98, 10.16, 3.12], "O38": [2.94, 4.69, 10.07], "O39": [4.77, 1.83, 10.42], "O40": [10.56, 5.8, 10.9], "O41": [9.24, 3.58, 9.91], "O42": [4.37, 11.6, 4.32], "O43": [10.91, 11.25, 0.69], "O44": [5.34, 5.19, 3.84], "O45": [10.7, 5.78, 3.21], "O46": [1.29, 7.5, 2.7], "O47": [10.44, 9.49, 6.88], "O48": [10.03, 0.85, 8.82], "O49": [5.5, 2.84, 2.14], "O50": [9.65, 4.89, 5.37], "O51": [5.05, 7.22, 2.17], "O52": [1.03, 3.55, 1.19], "O53": [6.73, 11.1, 6.85], "O54": [10.39, 2.67, 6.82], "O55": [5.1, 10.7, 8.98], "O56": [7.32, 4.92, 1.54], "O57": [7.09, 2.51, 0.25], "O58": [8.72, 7.52, 6.82], "O59": [2.34, 10.97, 8.01], "O60": [1.3, 5.56, 8.09], "O61": [6.45, 3.23, 8.85], "O62": [10.83, 12.27, 6.54], "O63": [1.3, 6.91, 10.31], "O64": [0.58, 4.98, 5.29], "O65": [9.18, 10.7, 10.1], "O66": [11.88, 3.7, 9.9], "O67": [11.14, 1.9, 0.81], "O68": [4.91, 10.83, 1.3], "O69": [2.7, 1.45, 5.34], "O70": [0.65, 1.19, 7.76], "O71": [4.4, 5.44, 6.44], "O72": [7.17, 6.17, 8.38], "O73": [11.66, 9.65, 9.78], "O74": [7.87, 11.76, 1.43], "O75": [10.86, 7.32, 5.41], "O76": [6.65, 8.42, 11.42], "O77": [1.23, 8.38, 7.42], "O78": [2.95, 1.18, 2.58], "O79": [3.14, 2.72, 7.54], "O80": [4.57, 3.16, 5.2], "O81": [2.78, 9.71, 2.43], "O82": [7.78, 1.22, 6.79], "O83": [5.24, 6.3, 10.8], "O84": [10.06, 0.36, 3.17], "O85": [8.05, 2.83, 2.81], "O86": [6.83, 4.41, 5.77], "O87": [8.32, 7.65, 2.77], "O88": [1.84, 1.67, 10.84], "O89": [10.46, 5.19, 8.32], "Si90": [5.71, 10.0, 7.66], "Si91": [2.77, 0.45, 4.03], "Si92": [7.58, 8.55, 3.9], "Si93": [3.86, 2.16, 6.22], "Si94": [6.98, 3.34, 1.68], "Si95": [10.54, 10.11, 10.84], "Si96": [2.23, 5.96, 9.38], "Si97": [3.55, 10.04, 1.01], "Si98": [6.31, 2.08, 9.98], "Si99": [10.89, 1.29, 7.54], "Si100": [7.85, 7.6, 8.21], "Si101": [5.18, 7.51, 0.56], "Si102": [0.5, 2.51, 0.08], "Si103": [10.47, 4.58, 9.84], "Si104": [1.49, 8.96, 3.25], "Si105": [4.2, 6.11, 3.05], "Si106": [10.94, 5.74, 4.8], "Si107": [9.76, 8.39, 5.94], "Si108": [5.27, 4.61, 5.38], "Si109": [6.45, 0.54, 6.17], "Cl110": [9.96, 8.83, 0.77]}}, "gap_in_hse06_ev": 5.94, "gap_in_r2scan_ev": 4.68, "levels": [{"charges": "+1/0", "above_valence_edge_in_hse06_ev": 4.77, "below_conduction_edge_in_hse06_ev": 1.17, "above_valence_edge_in_r2scan_ev": 3.91, "notes_on_hse06": ["Here a carrier lies mainly on the film's atoms beyond the defect's first neighbours at charge 0, in a trap that the film has anyway or that the defect made."]}, {"charges": "0/−1", "above_valence_edge_in_hse06_ev": 5.28, "below_conduction_edge_in_hse06_ev": 0.66, "above_valence_edge_in_r2scan_ev": 4.69, "notes_on_hse06": ["Here a carrier lies mainly on the film's atoms beyond the defect's first neighbours at charge 0, in a trap that the film has anyway or that the defect made."]}], "vertical_levels": [{"from_charge": "−1", "to_charge": "0", "above_valence_edge_in_hse06_ev": 2.63, "below_conduction_edge_in_hse06_ev": 3.31}], "states_in_hse06": [{"charge": "+1", "unpaired_electrons": 0, "lowest_of_the_charges_tried_at_fermi_levels": "below 4.77 eV", "formation_energy_in_hse06_ev": -1.15, "formation_energy_in_r2scan_ev": -0.57, "correction_included_in_hse06_ev": 0.19, "bonds_of_the_added_Cl": "La at 2.88, La at 2.94, La at 3.00, La at 3.09 Å", "other_minima": [{"uncorrected_energy_over_this_in_hse06_ev": 0.15, "unpaired_electrons": 0}], "unpaired_electrons_tried_in_either_method": [0], "starts": {"HSE06": 2, "r²SCAN": 9}, "largest_force_ev_per_angstrom": 0.033, "relaxed_positions_of_atoms_that_moved_over_0.15_angstrom": {"La2": [8.99, 11.12, 7.66], "La5": [11.27, 7.74, 8.88], "La8": [9.68, 10.48, 2.49], "La9": [7.89, 5.62, 3.97], "La11": [8.26, 6.73, 11.46], "La14": [9.04, 1.53, 11.41], "La15": [1.01, 11.99, 1.87], "La16": [0.65, 3.51, 7.32], "La17": [2.62, 9.19, 9.17], "O22": [7.14, 0.85, 9.75], "O29": [9.03, 9.06, 4.61], "O37": [12.07, 10.2, 2.9], "O40": [10.45, 5.72, 11.0], "O43": [10.86, 11.5, 0.55], "O45": [10.69, 5.63, 3.26], "O48": [10.28, 0.45, 9.11], "O49": [5.45, 2.74, 2.26], "O50": [9.68, 4.67, 5.4], "O54": [10.3, 2.55, 7.26], "O56": [7.31, 4.84, 1.82], "O57": [6.88, 2.79, 0.18], "O58": [8.65, 7.45, 6.68], "O59": [2.51, 11.01, 7.89], "O62": [10.85, 12.23, 6.69], "O65": [9.22, 10.61, 9.9], "O67": [11.14, 2.0, 0.97], "O73": [11.83, 10.16, 9.43], "O75": [10.84, 7.17, 5.4], "O76": [6.7, 8.55, 11.49], "O83": [5.58, 6.37, 10.83], "O84": [9.97, 0.3, 3.27], "O85": [8.07, 2.45, 2.49], "O87": [8.25, 7.64, 2.61], "Si92": [7.62, 8.59, 3.76], "Si95": [10.77, 11.11, 10.13], "Si99": [10.94, 1.16, 7.75], "Si106": [10.94, 5.57, 4.84], "Cl110": [10.51, 8.39, 0.7]}}, {"charge": "0", "unpaired_electrons": 1, "carriers": "some trapped elsewhere in the film", "lowest_of_the_charges_tried_at_fermi_levels": "above 4.77 eV and below 5.28 eV", "formation_energy_in_hse06_ev": 3.62, "formation_energy_in_r2scan_ev": 3.34, "bonds_of_the_added_Cl": "La at 2.92, La at 2.97, La at 2.99, La at 3.13 Å", "atoms_with_most_spin": [{"atom": "La12", "spin": 0.36, "from_the_added_atom_angstrom": 6.6, "bonds": "O at 2.20, O at 2.45, O at 2.53, O at 2.63, O at 2.86 Å"}, {"atom": "La8", "spin": 0.12, "from_the_added_atom_angstrom": 2.9, "bonds": "O at 2.25, O at 2.42, O at 2.44, O at 2.55, O at 2.60, O at 2.91, Cl at 2.92 Å"}, {"atom": "La2", "spin": 0.1, "from_the_added_atom_angstrom": 5.3, "bonds": "O at 2.35, O at 2.38, O at 2.39, O at 2.40, O at 2.52, O at 2.70, O at 2.97 Å"}], "other_minima": [{"uncorrected_energy_over_this_in_hse06_ev": 0.3, "unpaired_electrons": 1}], "unpaired_electrons_tried_in_either_method": [1], "starts": {"HSE06": 4, "r²SCAN": 24}, "largest_force_ev_per_angstrom": 0.022, "relaxed_positions_of_atoms_that_moved_over_0.15_angstrom": {"La2": [8.99, 11.15, 7.55], "La5": [11.25, 7.74, 8.88], "La6": [0.44, 5.86, 1.52], "La11": [8.21, 6.68, 11.46], "La12": [9.03, 1.44, 4.53], "La14": [9.05, 1.49, 11.46], "La16": [0.64, 3.52, 7.33], "La17": [2.6, 9.2, 9.17], "O22": [7.13, 0.83, 9.75], "O28": [6.58, 0.8, 4.62], "O29": [9.09, 8.87, 4.52], "O33": [7.01, 9.0, 8.07], "O37": [12.05, 10.19, 2.94], "O40": [10.42, 5.68, 11.06], "O43": [10.83, 11.46, 0.52], "O45": [10.66, 5.68, 3.34], "O47": [10.44, 9.46, 6.73], "O48": [10.28, 0.42, 9.09], "O49": [5.41, 2.72, 2.24], "O50": [9.7, 4.8, 5.54], "O53": [6.6, 11.11, 6.76], "O54": [10.31, 2.58, 7.33], "O56": [7.31, 4.77, 1.83], "O57": [6.88, 2.76, 0.18], "O59": [2.49, 11.01, 7.87], "O64": [0.62, 4.84, 5.35], "O65": [9.21, 10.58, 9.82], "O70": [0.7, 1.16, 7.94], "O73": [11.82, 10.13, 9.43], "O75": [10.99, 7.2, 5.5], "O83": [5.55, 6.34, 10.85], "O84": [10.14, 0.42, 2.93], "O85": [8.0, 2.34, 2.49], "O87": [8.16, 7.5, 2.57], "Si92": [7.62, 8.48, 3.75], "Si94": [6.85, 3.23, 1.75], "Si95": [10.74, 11.08, 10.1], "Si99": [10.96, 1.17, 7.78], "Si106": [10.97, 5.62, 4.91], "Si107": [9.84, 8.28, 5.84], "Cl110": [10.45, 8.37, 0.74]}}, {"charge": "−1", "unpaired_electrons": 0, "carriers": "on or beside the defect", "lowest_of_the_charges_tried_at_fermi_levels": "above 5.28 eV", "formation_energy_in_hse06_ev": 8.91, "formation_energy_in_r2scan_ev": 8.02, "correction_included_in_hse06_ev": 0.02, "bonds_of_the_added_Cl": "La at 2.69, La at 2.87, La at 2.96 Å", "other_minima": [{"uncorrected_energy_over_this_in_hse06_ev": -0.3, "unpaired_electrons": 0, "carriers": "some trapped elsewhere in the film"}, {"uncorrected_energy_over_this_in_hse06_ev": 0.39, "unpaired_electrons": 2, "carriers": "some trapped elsewhere in the film"}], "unpaired_electrons_tried_in_either_method": [0, 2], "starts": {"HSE06": 3, "r²SCAN": 29}, "largest_force_ev_per_angstrom": 0.034, "relaxed_positions_of_atoms_that_moved_over_0.15_angstrom": {"La1": [3.03, 0.53, 9.05], "La2": [9.14, 11.31, 7.69], "La3": [2.08, 6.85, 6.0], "La6": [0.68, 5.72, 1.73], "La14": [9.2, 1.14, 10.86], "La15": [0.76, 11.82, 1.91], "La16": [0.84, 3.47, 7.3], "La17": [2.14, 9.06, 9.48], "O29": [9.0, 9.02, 4.67], "O30": [3.29, 6.99, 8.8], "O31": [2.45, 10.7, 0.17], "O32": [4.75, 9.45, 6.67], "O34": [2.13, 9.14, 4.91], "O40": [10.45, 5.66, 10.92], "O41": [9.23, 3.45, 9.81], "O43": [10.76, 11.17, 0.67], "O45": [10.73, 5.53, 3.33], "O46": [1.26, 7.33, 3.3], "O47": [10.53, 9.58, 6.71], "O48": [10.05, 0.88, 8.64], "O50": [9.5, 4.93, 5.48], "O55": [5.24, 10.87, 8.95], "O58": [8.81, 7.64, 6.89], "O59": [2.33, 10.9, 8.2], "O62": [10.87, 12.33, 6.35], "O63": [1.23, 6.77, 10.41], "O64": [0.5, 4.85, 5.42], "O65": [9.12, 10.96, 9.87], "O70": [0.68, 1.1, 7.58], "O71": [4.19, 5.44, 6.44], "O73": [11.33, 9.48, 9.89], "O76": [6.57, 8.32, 11.32], "O79": [3.17, 2.56, 7.55], "O81": [2.8, 9.46, 2.47], "O82": [7.82, 1.32, 6.64], "O83": [5.12, 6.17, 10.88], "O85": [8.02, 2.97, 2.9], "O86": [6.68, 4.47, 5.9], "O87": [8.2, 7.5, 2.77], "Si95": [10.12, 10.05, 10.86], "Si99": [10.92, 1.32, 7.36], "Si104": [1.5, 8.9, 3.41], "Si106": [10.88, 5.63, 4.92], "Si109": [6.51, 0.57, 6.03], "Cl110": [10.83, 8.11, 1.54]}}]}